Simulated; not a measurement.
{"formula": "Ba3Sn2", "space_group": "P4_32_12", "property": "point defect", "of": {"defect": "Ba vacancy", "site": ["Ba", "4a", 0.1765, 0.1765, 0]}, "method": {"name": "r²SCAN supercell at one k-point, searched from several starting structures in PBEsol, corrected for its size, and set against HSE06's band edges", "program": "VASP 6.6.1, with our DFT code for the band edges and the permittivity, and pydefect 0.10.1 for the correction"}, "notes": ["Charges from +2 to −2 were calculated, in a supercell of 80 atoms whose images lie 13.4 Å apart. There, at one mean-value k-point, away from Γ, VASP relaxed eleven defect structures with PBEsol, and then, with r²SCAN, the best at each charge that the defect held. A relaxation stops, often at its first step in the second functional, once it is predicted to gain under 4 meV more in the first or 8 meV in the second, and that gain is counted. One that runs out of steps may have up to 50 meV left. The size correction (after Kumagai and Oba) uses a static permittivity of 27 to 28 by axis. Of two sites it is on the one that is lowest at a charge of 0, by 0.07 eV in PBEsol. Its other charges were started only there, and on another site its levels may differ."], "caution": "Some of these results are doubtful; see the notes after them.", "values": {"host_band_gap_eV": 0.75, "stable_charges": [0, -1, -2], "transition_levels": [{"charges": "0/-1", "above_valence_band_eV": 0.05, "below_conduction_band_eV": 0.7, "kind": "probably a shallow acceptor"}, {"charges": "-1/-2", "above_valence_band_eV": 0.16, "below_conduction_band_eV": 0.59}], "formation_energy_with_fermi_level_at_valence_band_top_eV": {"0": 1.61, "-1": 1.66, "-2": 1.81}, "formation_energy_with_fermi_level_in_mid_gap_eV": 1.06, "growth_for_these_energies": {"favours_the_defect": "most", "chemical_potentials_from_elements_at_0_K_eV": {"Ba": -0.63}, "in_equilibrium_with": ["solid BaSn from the Materials Project"]}, "opposite_growth": {"chemical_potentials_from_elements_at_0_K_eV": {"Ba": -0.6}, "in_equilibrium_with": ["solid Ba₂Sn from the Materials Project"], "adds_to_formation_energy_eV": 0.03}, "unpaired_electrons": {"0": 0, "-1": 1, "-2": 0}}, "structure": {"cell": {"a": 6.68, "c": 18.021}, "sites": [["Ba", "4a", 0.1765, 0.1765, 0], ["Ba", "8b", 0.0834, 0.3411, 0.386], ["Sn", "8b", 0.0851, 0.1723, 0.7974]], "relaxed_in": "r²SCAN", "starting_structure": "a calculated one from the Materials Project"}, "ground_state": {"method": "r²SCAN", "program": "our DFT code", "energy_above_hull_meV_per_atom": 0, "magnetic_order": "none"}, "notes_on_the_results": {"notes": ["Aligned by the mean electrostatic potential, HSE06's valence-band top lies 0.14 eV below r²SCAN's, and its conduction-band bottom 0.01 eV below r²SCAN's, whose gap is 0.62 eV with the supercell's settings. These values leave out spin–orbit coupling, which narrows the ground state's gap by 0.03 eV. Unless it is said below, a deep level stays put while those edges move, so its depth changes by that edge's shift.", "At a charge of 0 and −1 the hole has a wide orbital made of the band's own states, so that hole's energy is counted from the valence-band top, and moves with it from r²SCAN to HSE06.", "At a charge of 0, its 6 nearest Ba (at first 3.66 to 4.38 Å away) move by 0.2 to 0.5 Å inwards, and its 6 nearest Sn (at first 3.70 to 3.82 Å away) move about 0.15 Å outwards. At a charge of −1, with one unpaired electron and 39% of the atoms' spin on six Sn, its 6 nearest Ba (at first 3.66 to 4.38 Å away) move by 0.2 to 0.5 Å inwards, and its 6 nearest Sn (at first 3.70 to 3.82 Å away) move about 0.15 Å outwards. At a charge of −2, its 6 nearest Ba (at first 3.66 to 4.38 Å away) move by 0.2 to 0.5 Å inwards, and its 6 nearest Sn (at first 3.70 to 3.82 Å away) move about 0.15 Å outwards.", "The following capture's numbers are only for information, and aren't settled, since a carrier has a wide orbital, which so small a cell confines. At a charge of −1 the defect can capture an electron from the conduction-band bottom, which frees 0.59 eV. The atoms then move, by 2.0 amu^½ Å in mass-weighted distance, and give 0.04 eV to phonons, so the emission peaks at 0.55 eV. Of that relaxation, 0.02 eV is the correction for the cell's size, mostly for the ions' polarisation beyond it. The motion and its forces are only those within the cell. They relax too little within the cell for the phonons' energy to be told from noise, but by a classical estimate the band is 0.11 eV wide at half its height at 300 K. As it came, that energy is 10 meV, for a Huang–Rhys factor of 4.2, which is only for information. The two states' parabolas cross 1.8 eV up, which is the classical barrier to capture without light. Any error in HSE06's gap passes into these energies.", "The level (0/−1) is probably shallow, since nearly all of its depth is the correction for the cell's size. The charge −1 is stable by only 0.05 eV, which is within this method's error, so it may not be stable at all.", "The remaining notes are on the crystal's structure and ground state.", "At its size, the gap in r²SCAN is typically 20 to 40% too narrow, by our tests, and can be under half the real one."], "on_the_method": {"known_error": "This sort of defect wasn't checked systematically, but donors' levels deeper than 0.1 eV were 0.4 eV from measured ones on average, and anion vacancies' 0.6 eV; formation energies were 0.5 eV off for Schottky and Frenkel pairs, nearly all in halides, and a like calculation of neutral oxygen vacancies was 0.8 eV off."}}, "run_times": {"this_property": ["Our DFT code, r²SCAN single point (20 atoms, 16 k-points): 16 s on 4 vCPUs (Intel Xeon 6975P-C).", "Our DFT code, r²SCAN single point (20 atoms, 50 k-points): 36 s on 4 vCPUs (Intel Xeon 6975P-C).", "Our DFT code, HSE06 single point with band energies (20 atoms, 16 k-points, bands at 4 k-points): 4.9 min on 32 vCPUs (AMD EPYC).", "Our DFT code, r²SCAN single point with band energies (20 atoms, 36 k-points, bands at 4 k-points): 48 s on 4 vCPUs (Intel Xeon 6975P-C).", "Our DFT code, r²SCAN DFPT Γ-point phonons, permittivity and Born charges with their ground state (20 atoms, 50 k-points, further k-points of its own for the field's response): 5.9 min on 16 vCPUs (AMD EPYC).", "pydefect, finite-size charge corrections, 12 runs: 2 to 3 s each on 4 vCPUs (AMD EPYC), summing to 26 s.", "Its runs, timed or not, include those on the perfect crystal, and any on an element, but not those behind its hull of competing phases."]}}